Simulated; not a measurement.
{"formula": "Hf8Al", "space_group": "I4/mmm", "property": "Bader charges", "method": {"name": "r²SCAN, with Bader's analysis of the density", "program": "our DFT code", "known_error": "In our tests on over 100 crystals, our DFT code's and VASP's mean charges of an element differed by 0.01 e in the median, and by about 0.3 e at most, in perchlorates, where our DFT code's match a calculation with all the electrons."}, "notes": ["Sites are numbered by element in the order of the structure's list, and are given only where an element's atoms differ by 0.05 e or more.", "A Bader charge is not an oxidation state: in a salt it's usually smaller, and in an alloy it also counts how the atoms share the space.", "Our own script averages the atoms' charges, and gives any maximum of the density on a bond between two like atoms of a non-metal or metalloid to those atoms.", "Electrons between the atoms, as in an electride, count as an atom's unless the density has a maximum there.", "The values leave out spin–orbit coupling."], "structure": {"cell": {"a": 9.453, "c": 4.333}, "sites": [["Hf", "8h", 0.3349, 0.3349, 0], ["Hf", "8i", 0.3318, 0, 0], ["Al", "2a", 0, 0, 0]], "relaxed_in": "r²SCAN", "starting_structure": "a calculated one from the Alexandria database"}, "values": {"mean_charges_e": {"Hf": 0.14, "Al": -1.07}, "charges_of_unlike_sites_e": {"Hf1": 0.03, "Hf2": 0.26}, "mean_basin_volumes_Å3": {"Hf": 21.3, "Al": 23.1}, "electrons_outside_the_atoms_per_formula_unit": 0.08}, "ground_state": {"method": "r²SCAN", "program": "our DFT code", "energy_above_hull_meV_per_atom": 49, "magnetic_order": "none"}, "notes_on_the_results": {"notes": ["The density has maxima away from the nuclei, whose 0.08 electrons per formula unit belong to no atom."]}, "run_times": {"this_property": ["Our DFT code, r²SCAN single point with Bader charges (9 atoms, 648 k-points): 1.9 min on 4 vCPUs (Intel Xeon)."]}}